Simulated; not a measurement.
{"film": "amorphous In–Ga–Zn oxide (In:Ga:Zn = 1:1:2)", "defect": "one added H", "method": "Plane-wave PAW DFT in VASP 6.6.1, with the potentials In_d, Ga_d_GW, Zn, O and H, at 450 eV, in a periodic amorphous cell of about 72 metal atoms, made self-consistent at the one k-point (¼, ¼, ¼). Each run begins with a rough one in PBEsol, which in a charged cell gives a BRMIX warning, as it starts from neutral atoms. Every run is a single point at a structure that r²SCAN relaxed in our DFT code, in a cell that a learned potential had quenched. A defect's structure is a minimum from a search about one site. It needn't be the lowest there, nor its charge the stable one. The cell has one defect for about 100 O, and a uniform background cancels any charge. Its O are matched to the perfect film's by the least movement, which also names any vacant site, and a distance from the defect is from the nearest of that site and its H. r²SCAN and LAK are meta-GGAs, and HSE06 is a screened hybrid. A quadrupole coupling, as NMR sees it, is C_Q = eQV_zz/h, where V_zz is the largest principal value in size of the electric field gradient at the nucleus, with the atoms at rest and no spin. η is that tensor's asymmetry, from 0 to 1, and near 1 the sign of C_Q means little. Q is 2.85783 for ²H, −25.58 for ¹⁷O, 772 for ¹¹⁵In, 107 for ⁷¹Ga and 122 for ⁶⁷Zn, in mb (Pyykkö, Mol. Phys. 116, 1328, 2018), the last good to 8%. The cores are frozen, so their polarisation is left out. The atoms described are any H, any hydroxyl's O, the nearest metal to any H on metal and, where electrons are trapped, the nearby metal or pair of metals whose spheres gain most s electrons in r²SCAN. Beside an H, those must also match the metals that hold the electrons in our DFT code. If that leaves no O or no metal, the most changed one is added, which is that within 4 Å whose 1s level the defect moves most, up or down. In, Ga and Zn count as bonded to O within 2.65, 2.35 and 2.5 Å, and to H within 2.45, 2.2 and 2.25, and H to O within 1.3.", "film's_making": "The film is modelled by 8 cubic, periodic and stoichiometric cells of 162 atoms, with no surface and no hydrogen of their own. A learned potential cooled each from a melt, at 30 K/ps from 1,900 to 700 K, at no pressure. Most compositions were cooled more slowly, but those like this one then tend to crystallise. r²SCAN relaxed the cells to zero pressure, though a cube keeps a shear stress of about 1 GPa, and aged them: it put a vacancy (neutral, and +2) or a proton at each O, or a hydride beside each metal atom, relaxed, undid that and relaxed again, and kept any form that was over 0.04 eV lower with no O–O or metal–metal bond. A wider search can still find lower ones. A sputtered or ALD film isn't made so, and its structure may differ.", "known_errors": "Against PySCF's r²SCAN with all electrons in 11 small molecules, the gradients at In, Ga and Zn were on average 10 to 12% too small with the usual potentials, and 2 to 4% with semicore ones, which free the next s and p shells. With either they were about 4% too small at O, and 3% too large at H. In four cells of amorphous InGaZnO₄, semicore potentials raised In's by 10%, Ga's by 9% and Zn's by 4%. No value here is corrected for that. In five defects' cells with the usual potentials, a cutoff of 600 eV or four k-points moved an element's in r²SCAN by under 1% on average. No larger cell was tried, and no second code has repeated a film.", "lab_check": "Against seven measured couplings of Zn, Ga and O in crystalline oxides and hydroxides, r²SCAN's median miss was 20%, which misses our bar of 15%, LAK's 20% and HSE06's 18%. r²SCAN's were 20 to 26% too small at three Ga, 43% at the one Zn, and up to 17% too large at three O. With semicore potentials, which we tried afterwards, its median miss was 18%. We found none at In or H, or in a film.", "series": "Quadrupole couplings: added H atoms in amorphous In–Ga–Zn oxide (In:Ga:Zn = 1:1:2)", "cell": {"name": "cell 2, site 126", "atoms_with_no_defect": "In18 Ga18 Zn36 O90", "side_Å": 12.79, "film's_density_g/cm³": 5.67}, "charge": "−1", "hydrogen_is": "H on metal", "atoms_within_4_Å_of_the_defect_or_described_below,_by_their_numbers_in_this_cell,_xyz_in_Å": "H 162: 0.00 0.00 0.00; Zn 58: -0.54 -1.31 -0.89; In 11: 0.57 -0.01 1.80; Zn 43: 2.46 -0.72 -0.71; O 116: 2.46 -0.30 1.10; O 138: -2.08 -1.77 0.10; O 77: 1.07 -1.79 -1.79; O 150: -0.02 2.61 -0.93; Ga 28: -0.84 2.65 0.71; O 91: 0.12 2.01 2.14; O 113: -1.44 -0.23 2.66; O 101: -2.43 1.71 0.58; O 129: 2.44 0.91 -1.82; O 126: -1.80 -1.22 -2.41; Zn 56: 1.90 2.67 -1.04; In 15: -3.13 -0.41 1.42; O 145: -0.59 1.35 -3.52; In 0: 1.50 0.22 -3.50; O 140: 0.99 -1.10 3.58; Ga 35: -0.93 2.87 -2.48", "about_this_form": ["This form came from a search for H on metal, which usually isn't the lowest at this charge: in r²SCAN a hydroxyl beside a metal–metal bond is often lower.", "The film doesn't go back once this defect is undone, so its changes include a lasting rearrangement."], "nuclei": [{"nucleus": "²H of atom 162", "is": "an H on metal", "neighbours_(and_how_many_O_each_metal_has)": "Zn at 1.67 Å (3 O), In at 1.88 Å (4 O); nearest O at 2.71 and 2.73 Å", "C_Q_MHz": {"r²SCAN": 0.061, "LAK": 0.063, "HSE06": 0.064}, "η": {"r²SCAN": 0.27, "LAK": 0.25, "HSE06": 0.28}}, {"nucleus": "¹⁷O of atom 113", "is": "the most changed O within 4 Å", "neighbours_(and_how_many_O_each_metal_has)": "Zn at 1.95 Å (4 O), Zn at 2.02 Å (4 O), In at 2.10 Å (6 O), In at 2.19 Å (4 O)", "from_the_defect_Å": 3.03, "in_the_perfect_film": "Zn at 1.91 Å (4 O), Zn at 2.03 Å (4 O), In at 2.09 Å (6 O), In at 2.27 Å (5 O)", "moved_from_there_Å": 0.41, "in_the_perfect_film_in_r²SCAN": {"C_Q_MHz": 2.21, "η": 0.77}, "C_Q_MHz": {"r²SCAN": 2.37, "LAK": 2.27, "HSE06": 2.43}, "η": {"r²SCAN": 0.62, "LAK": 0.54, "HSE06": 0.71}}, {"nucleus": "⁶⁷Zn of atom 58", "is": "the nearest metal to an H on metal", "neighbours": "O at 1.89, 1.91 and 1.98 Å; H at 1.67 Å; nearest metal Zn at 3.06 Å", "from_the_defect_Å": 1.67, "in_the_perfect_film": "O at 1.88, 1.89, 1.97 and 2.14 Å; nearest metal In at 3.04 Å", "moved_from_there_Å": 0.7, "in_the_perfect_film_in_r²SCAN": {"C_Q_MHz": 25.0, "η": 0.97}, "C_Q_MHz": {"r²SCAN": 34.1, "LAK": 34.5, "HSE06": 34.8}, "η": {"r²SCAN": 0.74, "LAK": 0.73, "HSE06": 0.76}}], "other_atoms_within_4_Å": {"columns": "the atom (and its neighbours), its distance from the defect in Å, C_Q in MHz in the perfect film in r²SCAN, the same here in r²SCAN, LAK and HSE06, and η here in r²SCAN", "rows": ["In 11 (4 O and 1 H, was 5 O) 1.88 -150 261 258 272 0.62", "Zn 43 (4 O) 2.66 -23.7 27.0 27.4 27.2 0.64", "O 116 (In2Zn) 2.71 5.89 5.03 4.56 5.28 0.19", "O 138 (In3Zn) 2.73 3.91 -1.36 -1.36 -1.38 0.75", "O 77 (GaZn2, was InGaZn2) 2.75 2.50 -2.88 -2.68 -3.01 0.32", "O 150 (Ga2Zn) 2.77 5.38 5.78 5.37 5.95 0.51", "Ga 28 (4 O) 2.87 12.1 14.4 14.4 14.7 0.43", "O 91 (InGaZn) 2.94 4.06 -3.41 -3.29 -3.52 0.95", "O 101 (InGaZn2) 3.03 -3.47 -3.97 -3.83 -4.09 0.45", "O 129 (InZn3) 3.17 4.08 4.06 3.77 4.23 0.76", "O 126 (In3Zn) 3.25 2.88 -1.10 -1.01 -1.17 0.69", "Zn 56 (4 O) 3.43 21.1 20.4 20.7 20.9 0.75", "In 15 (6 O) 3.46 -216 242 240 253 0.13", "O 145 (In3Ga) 3.81 1.63 1.57 -1.47 1.61 0.98", "In 0 (5 O, was 6 O) 3.81 -288 -308 -308 -328 0.28", "O 140 (InGaZn2) 3.87 -2.53 -2.65 -2.49 -2.82 0.77", "Ga 35 (4 O) 3.90 15.6 14.7 14.7 15.5 0.30"]}, "run_times": ["r²SCAN ground state, with core levels and field gradients, in VASP, 2 runs (162 to 163 atoms): 605 to 608 s each on 16 vCPUs (AMD EPYC).", "LAK ground state, with core levels and field gradients, in VASP (163 atoms): 807 s on 16 vCPUs (AMD EPYC).", "HSE06 ground state, with core levels and field gradients, in VASP (163 atoms): 3,737 s on 16 vCPUs (AMD EPYC)."]}